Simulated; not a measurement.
{"step": "CH3N(CH)CH* → CH3NCH* + CH*", "face": "RuAl(110)", "about": "Part of a network of reactions for the thermal atomic layer deposition of RuAl on itself. The slab was cut from the crystal at rev-vdW-DF2's lattice (a = 2.993 Å), and is 6.3 Å thick, with its lowest 50% of atoms held and Al and Ru outermost. In rev-vdW-DF2 its surface energy is 42% above that of the lowest face that was tried, (100), at chemical potentials midway between those of the film's equilibria with its two neighbouring solids. In rev-vdW-DF2's tests of this slab with Cl, CO and an adatom, a finer k-mesh than the energies' moved an energy of adsorption by up to 0.007 eV (0.4%), a wider cell (where the site was the same) by 0.01 eV (0.6%), and more held layers by 0.05 eV (2.7%), where the percentages are of those energies' mean size. The clean slab has no moment in rev-vdW-DF2, but r²SCAN+rVV10 has a magnetic state that is 1 meV an atom lower, which isn't used.", "method": "Plane-wave PAW DFT in our DFT code. rev-vdW-DF2 made the structures and vibrations, from starts that learned potentials proposed, and r²SCAN+rVV10, optB88-vdW and RPBE are single points on those structures. optB88-vdW is close kin to rev-vdW-DF2, so their agreement shows little, and RPBE has no dispersion, so it binds large fragments too weakly. A star marks what is adsorbed. Each fragment is alone in its cell on a clean face, where a film that grows is crowded and rough. Energies are electronic, with no zero-point energy unless they say so. The slab is Al32Ru32, with its lowest 32 atoms held, in a cell of 1.01 nm² by 22.5 Å, with a dipole correction. Its k-mesh is 2×2 shifted for structures and 3×3 for energies, which are extrapolated from a Gaussian smearing of 0.2 eV. Each energy had a search for lower electronic states. rev-vdW-DF2's also tested for a magnet, and the other methods have spin only where it found one. Wavenumbers are with the slab held still, so by the reduced mass the stretch of a bond to one of its atoms is too low, by up to about half where that atom is much the lighter. Reactants and products are each at their lowest found, and apart, from runs that aren't among those timed here. Atoms count as bonded within 1.22 times the sum of their covalent radii plus 0.1 Å, and hollows of different stacking aren't told apart.", "search": "The learned potential PET-MAD began 18 scans and 40 guesses with the bonds half made, and refined the lowest, which it also tried at 24 other places. Another learned potential climbed from 32 copies of the lowest tops. DFT tried 4 of the lowest paths, and a lower one may exist. Moves between sites and conformers are taken to be faster than the step. One calculator jumped between all these structures, which is the likely cause of any warning on its trajectory's energy.", "known_errors": ["Against 15 barriers of small molecules on Ru, Rh, Ir and NiAl, derived from measurements (three are those of functionals that match molecular beams, one of them RPBE), the mean absolute error was 0.41 eV (46% of the mean size) in rev-vdW-DF2, 0.50 (55%) in r²SCAN+rVV10, 0.35 (39%) in optB88-vdW and 0.16 (18%) in RPBE. On average rev-vdW-DF2 put the 7 from the gas 0.56 eV (77%) too low, the 5 splittings on the surface 0.29 eV (31%) too low and the 3 recombinations 0.28 eV (22%) too high. In rev-vdW-DF2, 29 differences between them of over 0.2 eV (0.87 on average) were 58% off, and 86% had the right sign. So rev-vdW-DF2 missed our pass mark (0.2 eV and 25%, with differences under 50% off and 85% right in sign). RPBE met it. Trends between faces are barely tested. No measured case had a halogen, a precursor or a large ligand, or was on Mo or a silicide.", "A random 162 steps were searched again on PET-MAD alone, about three times as hard and from another seed. In rev-vdW-DF2 its top was over 0.1 eV lower (about 14% of a typical barrier) in 24, and that much higher in 11. Only 10 of the lower ones were converged saddles that lead to the products, and those were at most 0.5 eV lower.", "As a test of the program alone, VASP made r²SCAN+rVV10 single points on the same structures for 1099 steps of smaller fragments without spin. Its barriers differed from our DFT code's by a mean 0.004 eV (0.6% of their mean size), and by at most 0.03."], "outcome": "The top is a saddle that was converged on DFT's forces, with a negative curvature along its mode. DFT relaxations from its two sides gave the structures before and after it. Those could stop at 0.05 eV/Å, so either may be a shelf and no true minimum.", "top_above_the_reactants_eV": {"rev-vdW-DF2": 0.52, "r²SCAN+rVV10": 0.52, "optB88-vdW": 0.53, "RPBE": 0.66, "range": "0.14 eV, 25% of their mean size (0.01 eV without RPBE)"}, "reaction_energy_eV": {"rev-vdW-DF2": -1.19, "r²SCAN+rVV10": -1.34, "optB88-vdW": -1.14, "RPBE": -0.89, "range": "0.45 eV, 39% of their mean size (0.20 eV without RPBE)", "signs": "agree"}, "rates": {"about": "By transition-state theory, at kT/h over the highest in free energy of the top and the two sides, with no tunnelling, diffusion or count of equivalent paths. Where two fragments meet, a constant is per site, and is to be multiplied by both coverages. The adsorbate's atoms vibrate harmonically on a rigid slab, with imaginary modes and those under 50 cm⁻¹ raised to that, which understates the entropy of what is loosely bound.", "°C": [200, 300, 400], "forward": {"rev-vdW-DF2_zero_point_change_to_the_top_eV": -0.1, "rev-vdW-DF2_prefactor_over_the_top_at_300_°C_per_s": "3.8e+12", "log10_rate_constant_per_s": {"rev-vdW-DF2": [8.0, 8.8, 9.4], "r²SCAN+rVV10": [8.0, 8.9, 9.5], "optB88-vdW": [7.8, 8.7, 9.4], "RPBE": [6.5, 7.6, 8.4], "range": [1.5, 1.3, 1.1], "range_without_RPBE": [0.2, 0.2, 0.1]}}, "backward": {"rev-vdW-DF2_zero_point_change_to_the_top_eV": -0.02, "rev-vdW-DF2_prefactor_over_the_top_at_300_°C_per_s": "1.6e+13", "log10_rate_constant_per_s": {"rev-vdW-DF2": [-4.9, -1.7, 0.6], "r²SCAN+rVV10": [-6.5, -3.0, -0.5], "optB88-vdW": [-4.5, -1.4, 0.8], "RPBE": [-3.2, -0.3, 1.7], "range": [3.3, 2.7, 2.2], "range_without_RPBE": [2.0, 1.6, 1.3]}}}, "in_rev-vdW-DF2": {"apart": {"CH3N(CH)CH*": "C to 1 Ru (×2)", "CH*": "C to 2 Al and 2 Ru", "CH3NCH*": "C to 2 Ru; N to 1 Al and 1 Ru"}, "along_the_path": {"before": {"eV_against_the_top_on_the_structures_mesh": -0.47, "parting_N3–C4_Å": 1.45, "bonded": "C to 1 Al and 1 Ru; C to 1 Al and 2 Ru"}, "top": {"eV_against_the_top_on_the_structures_mesh": 0.0, "parting_N3–C4_Å": 1.95, "bonded": "C to 1 Al and 1 Ru; N to 1 Al; C to 1 Al and 2 Ru"}, "after": {"eV_against_the_top_on_the_structures_mesh": -1.86, "parting_N3–C4_Å": 3.24, "bonded": "C to 2 Ru; N to 1 Al and 1 Ru; C to 2 Al and 2 Ru"}}, "at_the_top": {"bonds_to_the_slab_Å": {"C1–Ru(s)": [2.01], "C1–Al(s)": [2.4], "N3–Al(s)": [2.36], "C4–Ru(s)": [1.98, 2.07], "C4–Al(s)": [2.17]}, "own_bonds_Å": {"C1–H2": 1.11, "C1–N3": 1.31, "C4–H5": 1.1, "N3–C6": 1.45, "C6–H7": 1.1, "C6–H8": 1.1, "C6–H9": 1.1}, "bader_charge_e": -0.94, "bader_charges_e": {"C1": 0.25, "H2": 0.05, "N3": -1.14, "C4": -0.59, "H5": 0.06, "C6": 0.34, "H7": 0.02, "H8": 0.03, "H9": 0.02}, "work_function_eV": {"clean": 4.91, "with_it": 4.1}, "d_band_centre_of_the_bonded_atoms_when_clean_eV": -0.83, "largest_move_of_a_slab_atom_Å": 0.17, "wavenumbers_cm-1": "367i 58 139 177 187 242 274 305 447 554 567 591 758 939 1033 1078 1088 1184 1365 1423 1432 1463 2842 2923 2959 2984 3006", "structure_Å": "C1 0.00 0.00 1.82; H2 -0.61 0.52 2.59; N3 0.59 -1.09 2.26; C4 1.89 -2.19 1.32; H5 2.26 -2.54 2.30; C6 0.40 -1.64 3.58; H7 1.36 -1.65 4.13; H8 0.03 -2.68 3.51; H9 -0.33 -1.04 4.15; Al(s) 0.46 -1.38 -0.09; Ru(s) -0.35 1.00 0.11; Ru(s) 3.12 -1.35 0.02; Ru(s) 1.37 -3.76 0.09"}}, "run_times": ["a search for a fragment's poses with the learned potential PET-MAD (73 atoms): 325 s on 16 vCPUs (Intel Xeon).", "a search for a step's saddles with the learned potential PET-MAD (73 atoms): 376 s on 16 vCPUs (AMD EPYC).", "rev-vdW-DF2 search for a saddle and its ends in our DFT code, with the learned potential PET-MAD choosing the steps, 2 runs (73 atoms): 237 to 1,101 s each on 16 vCPUs (AMD EPYC, Intel Xeon).", "rev-vdW-DF2 relaxation of a slab in our DFT code (64 atoms): 22 s on 16 vCPUs (AMD EPYC).", "rev-vdW-DF2 single point on a slab in our DFT code, with a search for lower electronic states, 3 runs (64 to 73 atoms): 40 to 566 s each on 16 vCPUs (Intel Xeon).", "r²SCAN+rVV10 single point on a slab in our DFT code, with a search for lower electronic states, 2 runs (64 to 73 atoms): 60 to 71 s each on 16 vCPUs (AMD EPYC).", "optB88-vdW single point on a slab in our DFT code, with a search for lower electronic states, 2 runs (64 to 73 atoms): 61 to 65 s each on 16 vCPUs (Intel Xeon).", "RPBE single point on a slab in our DFT code, with a search for lower electronic states, 2 runs (64 to 73 atoms): 22 to 64 s each on 16 vCPUs (Intel Xeon).", "searches for saddles and their ends with a learned potential, and not DFT (73 atoms): 20 s on one shared H100.", "rev-vdW-DF2 force constants of an adsorbate by finite differences in our DFT code, 2 runs (73 atoms): 323 to 459 s each on 16 vCPUs (AMD EPYC)."]}